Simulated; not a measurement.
{"material": "GaN with Li on 2.08% of the cation sites and Ti on 4.17% of the cation sites, stress-free", "wanted": "its permittivity, stiffness and piezoelectric constants", "series": ["GaN with 1 Li on cation sites and 2 X on cation sites, in a cell of 48 formula units, stress-free: the element X changes", "GaN with n Li on cation sites and 2n Ti on cation sites, in a cell of 48 formula units, stress-free: the number n changes"], "method": "Plane-wave PAW DFT in our DFT code, at 0 K, in a neutral periodic cell of 48 formula units, Ga45Ti2LiN48, with a smooth cutoff centred at 570 eV (510 in HSE06). Structures were searched with the learned potential PET-MAD, and relaxed on the forces of r²SCAN+rVV10. The cations are in one fixed quasi-random arrangement. The cell's a and c are relaxed, and it keeps its hexagonal shape. Values in r²SCAN, PBEsol, LDA and HSE06 are each relaxed again in that functional, on its own lattice. Gaps are between the last filled and the first empty level on four k-points that include Γ, after a search for lower electronic states. Optical permittivities and Born charges are by perturbation theory, on k-points that our DFT code refines. The ions' harmonic response, the stiffness and the Berry phases are by finite differences on a shifted 2×2×2 k-mesh, and in HSE06 on those four points.", "definitions": "Permittivities are relative and at fixed strain, stiffnesses are at fixed field, and piezoelectric constants are the proper ones. All are those of one domain, with no part from moving walls, hopping defects or a change of phase. Axis 3 is c, from a cation to the anion that it bonds along c, and the tensors are averaged about it. d33f = e33/C33 and e31f = e31 − e33·C13/C33 are a clamped film's, kt² = e33²/(e33² + ε₀·ε33·C33), and the sound speed is the longitudinal one at open circuit. The effective polar frequency is that at which one vibration with all the Born charges' strength would give the ions' part of the permittivity. The shifts are means along axis 3, for a field or a strain along it, and linearity is tested only there. Coordinations are Hoppe's effective ones.", "known_errors": ["Mean errors of r²SCAN+rVV10 against measurements at room temperature, with marks that were set beforehand: undoped wurtzites' stiffness, 5% on 15 values (mark 10%); undoped wurtzites' piezoelectric constants, 17% on 6 values (mark 20%); undoped wurtzites' static permittivity, 8% on 5 values (mark 15%); d33 in wurtzite alloys other than AlScN, 57% on 4 values (mark 30%), which misses; their gain in d33, 37% on 6 changes with doping (mark 50%); wurtzites' optical permittivity, 12% on 11 values (mark 10%) and 37% on 5 changes with doping (mark 50%), which misses.", "For GaN alone, the sizes were off by these amounts: static permittivity +0 to +1% (2 values); stiffness −2 to +5% (5 values); optical permittivity +1% (1 value).", "Most alloys' measured values are films' or resonators', and laboratories differ by up to about half, so that error may not all be the method's. Strained films, GaN's piezoelectric constants and hosts other than AlN, GaN and ZnO weren't checked against measurements.", "Against denser k-meshes, in three alloys, the semilocal permittivities, stiffnesses and e33 moved by 0.2% at most, and the shears' e by under 2%.", "In 8 polar cells VASP, along our DFT code's patterns of shifts, differed on average by 12.6% in the ions' part of ε33, 1.2% in e33 and 0.3% in C33.", "In 12 nitride alloys, the standard deviation between two or three quasi-random arrangements was 0 to 8% in e33, 1 to 12% in d33f and 0 to 5% in ε33."], "phases": {"wurtzite": {"static_permittivity_33": {"r²SCAN+rVV10": 11.18, "r²SCAN": 11.27, "PBEsol": 11.9, "LDA": 11.43, "HSE06": 10.92}, "static_permittivity_11": {"r²SCAN+rVV10": 9.96, "r²SCAN": 10.03, "PBEsol": 10.57, "LDA": 10.18, "HSE06": 9.67}, "optical_permittivity_33": {"r²SCAN+rVV10": 5.72, "r²SCAN": 5.71, "PBEsol": 6.23, "LDA": 6.05, "HSE06": 5.35}, "optical_permittivity_11": {"r²SCAN+rVV10": 5.53, "r²SCAN": 5.52, "PBEsol": 6.01, "LDA": 5.84, "HSE06": 5.2}, "e33_C_per_m2": {"r²SCAN+rVV10": 0.83, "r²SCAN": 0.76, "PBEsol": 0.8, "LDA": 0.87, "HSE06": 0.8}, "e31_C_per_m2": {"r²SCAN+rVV10": -0.42, "r²SCAN": -0.39, "PBEsol": -0.42, "LDA": -0.45, "HSE06": -0.4}, "e15_C_per_m2": {"r²SCAN+rVV10": -0.29, "r²SCAN": -0.26, "PBEsol": -0.27, "LDA": -0.3, "HSE06": -0.27}, "d33_pm_per_V": {"r²SCAN+rVV10": 3.0, "r²SCAN": 2.8, "PBEsol": 3.1, "LDA": 3.2, "HSE06": 2.9}, "d31_pm_per_V": {"r²SCAN+rVV10": -1.5, "r²SCAN": -1.4, "PBEsol": -1.6, "LDA": -1.6, "HSE06": -1.4}, "d15_pm_per_V": {"r²SCAN+rVV10": -3.1, "r²SCAN": -2.8, "PBEsol": -3.1, "LDA": -3.3, "HSE06": -2.8}, "d33f_pm_per_V": {"r²SCAN+rVV10": 2.22, "r²SCAN": 2.06, "PBEsol": 2.26, "LDA": 2.29, "HSE06": 2.14}, "e31f_C_per_m2": {"r²SCAN+rVV10": -0.65, "r²SCAN": -0.59, "PBEsol": -0.63, "LDA": -0.69, "HSE06": -0.61}, "thickness_coupling_kt2_percent": {"r²SCAN+rVV10": 1.8, "r²SCAN": 1.6, "PBEsol": 1.7, "LDA": 1.9, "HSE06": 1.7}, "C33_GPa": {"r²SCAN+rVV10": 375, "r²SCAN": 371, "PBEsol": 354, "LDA": 379, "HSE06": 373}, "C11_GPa": {"r²SCAN+rVV10": 347, "r²SCAN": 345, "PBEsol": 327, "LDA": 348, "HSE06": 351}, "C12_GPa": {"r²SCAN+rVV10": 135, "r²SCAN": 130, "PBEsol": 127, "LDA": 137, "HSE06": 132}, "C13_GPa": {"r²SCAN+rVV10": 101, "r²SCAN": 97, "PBEsol": 96, "LDA": 104, "HSE06": 99}, "C44_GPa": {"r²SCAN+rVV10": 92, "r²SCAN": 93, "PBEsol": 86, "LDA": 91, "HSE06": 95}, "sound_speed_along_c_km_per_s": {"r²SCAN+rVV10": 8.01, "r²SCAN": 7.98, "PBEsol": 7.79, "LDA": 7.96, "HSE06": 8.0}, "gap_eV": {"r²SCAN+rVV10": 2.01, "r²SCAN": 2.0, "PBEsol": 1.54, "LDA": 1.76, "HSE06": 2.89}, "lattice_constants_A": {"r²SCAN+rVV10": [3.183, 5.171], "r²SCAN": [3.191, 5.182], "PBEsol": [3.189, 5.181], "LDA": [3.159, 5.136], "HSE06": [3.191, 5.175]}, "what_explains_them_in_r²SCAN+rVV10": {"c_over_a": 1.624, "mean_u": 0.3774, "least_and_most_buckling_of_a_column_A": [0.6, 0.66], "volume_per_cation_site_A3": 22.69, "density_g_per_cm3": 5.965, "by_element": {"Ga": {"coordination": 4.0, "bond_A": 1.944, "bader_charge_e": 1.67, "born_charge_11_33_e": [2.66, 2.79], "shift_against_N_pm_per_MV_per_cm": 0.24, "shift_against_N_pm_per_percent_of_strain": 0.85}, "Ti": {"coordination": 4.0, "bond_A": 1.926, "bader_charge_e": 2.05, "born_charge_11_33_e": [3.35, 3.77], "shift_against_N_pm_per_MV_per_cm": 0.22, "shift_against_N_pm_per_percent_of_strain": 1.45}, "Li": {"coordination": 4.0, "bond_A": 2.023, "bader_charge_e": 0.87, "born_charge_11_33_e": [0.94, 1.03], "shift_against_N_pm_per_MV_per_cm": 0.2, "shift_against_N_pm_per_percent_of_strain": 0.76}, "N": {"coordination": 4.0, "bond_A": 1.945, "bader_charge_e": -1.67, "born_charge_11_33_e": [-2.65, -2.79]}}, "effective_polar_frequency_11_33_per_cm": [550, 522], "ions'_part_of_the_permittivity_33": {"linear": 5.46, "between fields of ±1 MV/cm": 5.46}, "with_the_ions_clamped": {"e33_C_per_m2": -0.89, "C33_GPa": 451}, "ions'_part_of_e33_C_per_m2": {"linear": 1.73, "between strains of ±0.5%": 1.73}}}}, "changes": {"from": "GaN, stress-free", "the wurtzite phase's static permittivity along c": {"r²SCAN+rVV10": 0.64, "r²SCAN": 0.64, "PBEsol": 0.71, "LDA": 0.73, "HSE06": 0.64, "methods_agree_on_the_sign": "yes"}, "the wurtzite phase's e33, in C/m²": {"r²SCAN+rVV10": 0.04, "r²SCAN": 0.03, "PBEsol": 0.05, "LDA": 0.06, "HSE06": 0.03, "methods_agree_on_the_sign": "yes"}, "the wurtzite phase's d33 with its plane clamped, in pm/V": {"r²SCAN+rVV10": 0.26, "r²SCAN": 0.24, "PBEsol": 0.3, "LDA": 0.31, "HSE06": 0.22, "methods_agree_on_the_sign": "yes"}, "the wurtzite phase's thickness coupling kt², in %": {"r²SCAN+rVV10": 0.2, "r²SCAN": 0.2, "PBEsol": 0.2, "LDA": 0.2, "HSE06": 0.1, "methods_agree_on_the_sign": "too close to tell"}, "the wurtzite phase's C33, in GPa": {"r²SCAN+rVV10": -29, "r²SCAN": -28, "PBEsol": -28, "LDA": -30, "HSE06": -28, "methods_agree_on_the_sign": "yes"}}, "r²SCAN+rVV10_structure_of_the_wurtzite_phase": {"cell_A": [[9.55, 0.0, 0.0], [0.0, 11.028, 0.0], [0.0, 0.0, 10.342]], "fractional_positions": {"Ga": "0.9991 0.9996 0.0016; 0.1659 0.2501 0.0011; 0.0002 0.1665 0.2501; 0.1662 0.4182 0.2494; 0.9973 0.0004 0.5003; 0.1641 0.2519 0.5007; 0.9997 0.1663 0.7512; 0.1642 0.4169 0.7515; 0.9995 0.5009 0.0014; 0.1661 0.7488 0.0022; 0.9953 0.6680 0.2486; 0.1655 0.9145 0.2463; 0.9988 0.5009 0.4988; 0.1658 0.7467 0.4997; 0.9991 0.6669 0.7511; 0.1642 0.9151 0.7515; 0.3338 0.9987 0.0017; 0.5004 0.2488 0.0016; 0.3325 0.1674 0.2473; 0.5030 0.4189 0.2481; 0.5025 0.2511 0.4978; 0.3312 0.1667 0.7520; 0.3316 0.5015 0.0014; 0.5012 0.7494 0.0048; 0.3372 0.6683 0.2484; 0.5014 0.9129 0.2460; 0.3331 0.5008 0.4968; 0.5032 0.7459 0.4984; 0.3331 0.6697 0.7518; 0.5022 0.9155 0.7514; 0.6672 0.9995 0.0012; 0.8338 0.2509 0.0018; 0.6673 0.1667 0.2489; 0.8304 0.4183 0.2484; 0.6694 0.0002 0.4997; 0.8335 0.2509 0.4994; 0.6696 0.1650 0.7517; 0.8355 0.4160 0.7512; 0.6694 0.5025 0.0047; 0.8329 0.7498 0.0047; 0.8330 0.9128 0.2484; 0.6678 0.5037 0.4943; 0.8305 0.7484 0.4978; 0.6675 0.6693 0.7499; 0.8338 0.9158 0.7511", "Ti": "0.3334 0.9993 0.4973; 0.5004 0.4171 0.7481", "Li": "0.6670 0.6667 0.2489", "N": "0.0009 0.0012 0.1897; 0.1665 0.2510 0.1895; 0.0004 0.1667 0.4393; 0.1666 0.4168 0.4390; 0.0004 0.0002 0.6886; 0.1667 0.2503 0.6890; 0.0001 0.1666 0.9390; 0.1666 0.4164 0.9389; 0.0000 0.4996 0.1891; 0.1665 0.7484 0.1900; 0.9999 0.6668 0.4387; 0.1675 0.9168 0.4393; 0.0001 0.5001 0.6878; 0.1664 0.7500 0.6882; 0.0004 0.6663 0.9381; 0.1669 0.9165 0.9390; 0.3323 0.0012 0.1906; 0.4986 0.2491 0.1892; 0.3331 0.1662 0.4401; 0.4996 0.4163 0.4395; 0.3330 0.0001 0.6848; 0.5001 0.2498 0.6892; 0.3331 0.1661 0.9389; 0.4990 0.4163 0.9333; 0.3334 0.4995 0.1886; 0.4940 0.7532 0.1868; 0.3330 0.6667 0.4390; 0.4986 0.9179 0.4399; 0.3339 0.5000 0.6889; 0.4988 0.7508 0.6889; 0.3330 0.6665 0.9383; 0.5000 0.9175 0.9380; 0.6666 0.0007 0.1894; 0.8348 0.2487 0.1895; 0.6669 0.1666 0.4387; 0.8335 0.4162 0.4388; 0.6669 0.0001 0.6881; 0.8336 0.2497 0.6885; 0.6669 0.1671 0.9391; 0.8342 0.4166 0.9379; 0.6664 0.4922 0.1859; 0.8392 0.7533 0.1865; 0.6669 0.6670 0.4461; 0.8337 0.9170 0.4386; 0.6657 0.4982 0.6901; 0.8346 0.7507 0.6889; 0.6667 0.6669 0.9370; 0.8332 0.9175 0.9381"}}, "run_times": ["one phase's search with PET-MAD, and its r²SCAN+rVV10 relaxations in our DFT code, 2 runs (96 atoms): 274 to 321 s each on 8 vCPUs (Intel Xeon).", "r²SCAN+rVV10 relaxations and responses to fields and strains, for 1 phase, in our DFT code (96 atoms): 2,312 s on 16 vCPUs (AMD EPYC).", "the phases relaxed again in r²SCAN, in our DFT code, with steps from PET-MAD (96 atoms): 43 s on 8 vCPUs (AMD EPYC).", "r²SCAN relaxations and responses to fields and strains, for 1 phase, in our DFT code (96 atoms): 2,285 s on 16 vCPUs (Intel Xeon).", "the phases relaxed again in PBEsol, in our DFT code, with steps from PET-MAD (96 atoms): 51 s on 8 vCPUs (Intel Xeon).", "PBEsol relaxations and responses to fields and strains, for 1 phase, in our DFT code (96 atoms): 1,481 s on 16 vCPUs (AMD EPYC).", "the phases relaxed again in LDA, in our DFT code, with steps from PET-MAD (96 atoms): 38 s on 8 vCPUs (AMD EPYC).", "LDA relaxations and responses to fields and strains, for 1 phase, in our DFT code (96 atoms): 3,584 s on 16 vCPUs (Intel Xeon).", "HSE06 relaxations and responses to fields and strains, for 1 phase, in our DFT code (96 atoms): 8,883 s on 16 vCPUs (Intel Xeon)."]}